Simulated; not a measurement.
{"formula": "NiCu2Zn2", "space_group": "Cmmm", "property": "plasma frequency and Fermi velocity", "method": {"name": "r²SCAN", "program": "The DFT code and BoltzTraP2 26.3.1", "known_error": "In our tests on 28 metals, its plasma frequencies missed the measured ones by 13% in the median and were mostly too high, most of all in the magnets Fe and FeSn, at 1.7 and 2.6 times the measured."}, "notes": ["BoltzTraP2 interpolated the bands from 546 irreducible k-points. The sums over the Fermi surface are at 300 K, without spin–orbit coupling. The plasma frequency is Drude's, unscreened. All electrons are taken to have one mean free path λ, which isn't calculated. Correlations that make electrons heavier are left out."], "structure": {"cell": {"a": 2.595, "b": 18.412, "c": 2.557}, "sites": [["Ni", "2a", 0, 0, 0], ["Cu", "4i", 0, 0.1933, 0], ["Zn", "4j", 0, 0.4069, 0.5]], "relaxed_in": "r²SCAN", "starting_structure": "a calculated one from the Alexandria database"}, "values": {"plasma_frequency_eV": 7.35, "rms_fermi_velocity_1e5_m_per_s": 10.1, "resistivity_times_mean_free_path_1e-16_ohm_m2": 9.55, "lowest_plasma_frequency_eV": 6.83, "highest_plasma_frequency_eV": 8.15, "resistivity_times_mean_free_path_along_best_axis_1e-16_ohm_m2": 8.38, "resistivity_times_mean_free_path_along_worst_axis_1e-16_ohm_m2": 10.8}, "ground_state": {"method": "r²SCAN", "program": "dft", "energy_above_hull_meV_per_atom": 93, "magnetic_order": "none"}, "notes_on_the_results": {"notes": ["The plasma frequency is 8.15 eV along b, 7.01 along c and 6.83 along a, with a root mean square of 7.35. On their own k-mesh, these sums have 0.25 states per eV and atom at the Fermi level.", "The resistivity times λ is 8.38 × 10⁻¹⁶ Ω m² along b, 9.84 along c and 10.8 along a, with a harmonic mean of 9.55."]}, "run_times": {"this_property": ["r²SCAN single point with band energies, 3 runs (5 atoms, 720 k-points): from 12 s (bands at 320 k-points) to 17 s (bands at 546 k-points) on 4 vCPUs (Intel Xeon), summing to 44 s.", "BoltzTraP2, band interpolation and Boltzmann transport, 2 runs (5 atoms, 6 bands): 12 s (546 irreducible k-points) and 15 s (216 irreducible k-points) on 4 vCPUs (Intel Xeon).", "Together these used 4.7 vCPU-minutes."]}}